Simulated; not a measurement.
{"formula": "YTiSn", "space_group": "P4/nmm", "property": "Mössbauer parameters", "of": {"nucleus": "119Sn"}, "method": {"name": "r²SCAN", "program": "dft", "known_error": "In our tests its isomer shifts missed 27 measured ones by 0.12 mm/s on average, and its splittings were typically a quarter off, and too large for tin(II)."}, "notes": ["The parameters are for atoms at rest. Velocities are for the γ ray of 23.87 keV. The splitting has the sign of eQVzz, for the excited level's tabulated quadrupole moment Q of −132 mb (Stone, IAEA, INDC(NDS)-0833, 2021).", "The hyperfine field rests on the calculated magnetic order, leaves out its orbital and dipolar parts, and isn't given as a value. At Sb in Pd₂MnSb it was 15% too large (Phys. Rev. C 13, OSTI 7362589).", "The isomer shift is against CaSnO₃ or SnO₂, from the density at the nucleus by a straight line that is fitted to the measured shifts of 27 sites. How well it ranks similar crystals hasn't been tested.", "Spin–orbit coupling is left out, which can move the gradients at and beside Sn. In our tests it moved some heavy elements' by next to nothing, and Bi's in Bi₂Se₃ by over half.", "The gradients are those of the magnetic state, whose order, uneven filling of the orbitals or slight distortion can give a site a gradient or an asymmetry that the structure's symmetry forbids.", "The remaining notes are on the crystal's structure and ground state.", "r²SCAN can give a metal moments that are too large, or that the real one lacks, and can choose the wrong order."], "values": {"sites": {"Sn": {"isomer_shift_mm_per_s": 1.7, "quadrupole_splitting_mm_per_s": -0.14, "Vzz_1e21_V_per_m2": 1.65, "asymmetry": 0, "Vzz_axis": "along c", "contact_hyperfine_field_T": null}}}, "structure": {"origin_choice": 2, "cell": {"a": 4.253, "c": 8.025}, "sites": [["Y", "2c", 0.25, 0.25, 0.3448], ["Ti", "2a", 0.75, 0.25, 0], ["Sn", "2c", 0.25, 0.25, 0.7526]], "relaxed_in": "r²SCAN", "starting_structure": "a guess, made by putting other elements into another crystal's structure, and relaxing or resizing it with learned potentials"}, "ground_state": {"method": "r²SCAN", "program": "dft", "energy_above_hull_meV_per_atom": 0, "magnetic_order": "ferromagnetic"}, "notes_on_the_results": {"notes": ["At Sn the calculation gives a contact hyperfine field of −5.3 T, counted as positive along the crystal's net spin moment.", "By Löwdin's projections, Sn's valence shell holds 1.36 s and 3.45 p electrons, of which the p orbital along the axis of Vzz holds 1.18 electrons, and the two across it 1.13 each on average. These counts move charge from anions to cations, so they compare only between sites with like neighbours, and to about 0.03 electron. In our tests an imbalance of under 0.2 electron followed the gradient poorly. In a few test crystals an s electron was worth about +3.6 mm/s of shift, and a p electron −0.4."]}, "run_times": {"this_property": ["r²SCAN single point with electric field gradients, 2 runs (6 atoms, spin-polarised): 23 s (1,280 k-points) and 42 s (2,744 k-points) on 16 vCPUs (AMD EPYC).", "r²SCAN single point (6 atoms, 576 k-points, spin-polarised): 49 s on 4 vCPUs (AMD EPYC).", "Together these used 21 vCPU-minutes."]}}